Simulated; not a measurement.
{"formula": "SrSe", "space_group": "R3m", "property": "orbital make-up of the electronic states", "method": {"name": "r²SCAN+rVV10, with Löwdin's projections of the states", "program": "our DFT code", "known_error": "In our tests on 61 crystals, our DFT code and VASP agreed within 0.05 eV on a centre and 1 point on a share nine times in ten, but another choice of orbitals often changes a share by 10 to 60% of itself, and typically moves a centre by 0.1 eV, or by 0.3 for an early metal's d and 0.7 for a metal's p."}, "notes": ["Our DFT code projects the states on free atoms' orbitals, made orthogonal by Löwdin's method, and our own script averages over energy, so counts and shares are approximate.", "A shell's centre is the mean energy of the middle 80% of its filled states, over all its element's atoms, and its marks are the means around their 10% and 90% points. Its count includes its share of the bonds, so a formally empty shell has one too.", "Energies are from the valence-band top, and states are counted down to −17 eV. A shell may have gaps between its marks, so its centre is a mean and needn't be a level. Weight in a distant band can pull a mark far out, and the centre too.", "The shares of the highest filled and the lowest empty state are means over any states that are degenerate with them. Those within 0.3 eV can differ, since a flatter band nearby can outweigh that state.", "The rest of the states lies in shells that aren't named, such as most elements' outer s, or in no orbital, as between the atoms. Most metals' empty p shells aren't projected on, so their neighbours' counts and shares take in part of that weight.", "The empty d shell of Sr is projected on for the shares, and not for the counts.", "The d shell of Sr is wide enough to take in part of the neighbours' states, so its weight in the filled states can be too high.", "These states are calculated without spin–orbit coupling, which would split Se 4p.", "The remaining notes are on the crystal's structure and ground state.", "The gap in r²SCAN+rVV10 is typically 20 to 30% too narrow, by our tests."], "structure": {"cell": {"a": 4.324, "c": 22.713}, "sites": [["Sr", "3a", 0, 0, 0], ["Sr", "3a", 0, 0, 0.1693], ["Se", "3a", 0, 0, 0.4165], ["Se", "3a", 0, 0, 0.5859]], "relaxed_in": "r²SCAN+rVV10", "starting_structure": "a calculated one from the Alexandria database"}, "values": {"filled_shells": {"Se 4p": {"electrons_per_atom": 5.5, "centre_eV": -1.26, "lower_mark_eV": -2.2, "upper_mark_eV": -0.5}}, "shares_within_0.3_eV_of_the_valence_band_top_percent": {"Se 4p": 90, "Sr 4d": 8, "the rest": 2}, "shares_within_0.3_eV_of_the_conduction_band_bottom_percent": {"Sr 4d": 90, "Se 4p": 3, "the rest": 7}, "shares_of_the_highest_filled_state_percent": {"Se 4p": 98, "the rest": 2}, "shares_of_the_lowest_empty_state_percent": {"Sr 4d": 93, "Se 4p": 1, "the rest": 5}}, "ground_state": {"method": "r²SCAN+rVV10", "program": "our DFT code", "energy_above_hull_meV_per_atom": 101, "magnetic_order": "none"}, "notes_on_the_results": {"notes": ["The remaining notes are on the crystal's structure and ground state.", "The crystal lies 101 meV per atom above another structure of this formula, a measured one (COD 9008729) in space group Fm-3m."]}, "run_times": {"this_property": ["Our DFT code, r²SCAN+rVV10 single point with density of states, 2 runs (4 atoms, 7×7×7 k-mesh, 15×15×15 k-mesh for the density of states): 14 to 26 s each on 16 vCPUs.", "Of these, the runs added for the analysis of the shells (methods run: r²SCAN+rVV10) used 6.9 vCPU-minutes.", "Of these, the runs added for the analysis of the band edges (methods run: r²SCAN+rVV10) used 3.7 vCPU-minutes.", "A calculation may also rest on runs that weren't added for it."]}}